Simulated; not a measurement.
{"material": "amorphous Ti₀.₈Al₀.₂O₁.₉ on 4H-SiC", "family": "amorphous insulators on GaN and silicon carbide", "design": {"channel": "4H-SiC", "host": "Ti", "guest": "Al", "share": 0.2, "nitrogen": 0}, "what": "one cell of amorphous Ti₀.₈Al₀.₂O₁.₉", "formula": "Al8Ti32O76", "method": "Quenched from the melt with the learned potential PET-MAD, which also gave the vibrations, and relaxed with its cell in r²SCAN (our DFT code). The gap with vibrations is from one snapshot, so its difference from the gap at rest is noisy. A gap is at Γ. It passes over one filled level for every 20 anions, and up to as many empty ones that are spread over fewer than ten atoms. The number of empty levels that are passed over is 2 in r²SCAN, 1 in HSE06, and in dielectric-dependent PBE0 1 at rest and 2 in the snapshot. So those four gaps may not all end on the same level. With 1 empty level passed over in each, and the same filled ones, the gaps would be 3.46, 4.71, 5.32 and 4.81 eV. Our DFT code is version 0.2.0, and VASP is version 6.6.1, in our patched build r10. PET-MAD gives forces in two ways, as the gradient of its energy and by a quicker direct prediction, which needn't agree with it. This cell was quenched with the gradient, and the glasses in the method's own check against measurements with the direct forces. The optical permittivity is from r²SCAN in VASP.", "check_against_measurements": {"summary": "Barriers for holes were compared with 18 photoemission values from three groups, mostly of simple oxides on GaN. A change of insulator within one group's values was 0.63 eV off, against 1.03 eV for predicting no change, but among the metal oxides alone it was hardly better than predicting no change. Barriers for electrons failed the same check (1.6 eV off, no better than no change), and oxynitrides, the interface's own dipole and the other properties are unchecked.", "properties": {"barrier for holes": {"bar": "missed, with an error in a change of 0.63 eV, where 0.5 was allowed and predicting no change gives 1.03", "least_change_taken_as_resolved": "0.65 eV"}}, "failed": {"barrier for electrons": "an error in a change of 1.63 eV, against a bar of 0.50 and 1.60 for predicting no change"}}, "known_limit": "Against 12 measured cases on GaN and SiC, ten of this method's conduction edges were within about 0.8 eV, as often high as low. MgO's was about 3 eV too low, and that of an oxide of Al and Ti 1.5 eV too high. So a change in the barrier for electrons between insulators was no better than predicting none.", "caveats": ["By our own rule, a cell is partly crystallised if its cations' strongest Bragg peak is over half a perfect crystal's. Glassy ones have 0.15 to 0.4 of it, and some lie between.", "The hybrid's gaps of these glasses can miss those of real films by about 2 eV either way. Silica's is 9.9 eV against a measured 8.9 (Afanas'ev and Stesmans, 2000), and MgO's barriers on GaN are 2.3 eV for holes and 0.1 for electrons, against a measured 1.2 and 2.8 (Supardan and colleagues, 2019)."], "quench_ps": 14.1, "partly_crystallised": false, "density_g_cm3": 3.162, "optical_permittivity_zz": 4.278, "gap_ev": {"r2scan": 3.481, "hse06": 4.706, "dielectric_dependent_pbe0": 5.317, "dielectric_dependent_pbe0_with_vibrations": 4.905}, "cations": {"Al": {"anions_around": 4.5, "median_bond_angstrom": 1.799}, "Ti": {"anions_around": 5.156, "median_bond_angstrom": 1.89}}, "largest_force_left_ev_angstrom": 0.048, "structure_from_learned_potential": {"lattice_angstrom": [[11.665, 0.0, 0.0], [0.0, 11.665, 0.0], [0.0, 0.0, 11.665]], "sites_fractional": [["O", 0.8331, 0.4839, 0.2104], ["Ti", 0.2292, 0.9003, 0.753], ["O", 0.7086, 0.2344, 0.8], ["Ti", 0.6694, 0.2366, 0.4368], ["Ti", 0.273, 0.9973, 0.4515], ["O", 0.8508, 0.8027, 0.7325], ["O", 0.2825, 0.8712, 0.8943], ["Ti", 0.5498, 0.0235, 0.4058], ["Al", 0.3351, 0.7497, 0.5966], ["O", 0.1706, 0.7275, 0.0738], ["O", 0.5293, 0.6901, 0.0466], ["O", 0.155, 0.3226, 0.9341], ["O", 0.7114, 0.082, 0.4172], ["O", 0.6255, 0.6523, 0.8283], ["Ti", 0.8808, 0.8689, 0.0857], ["O", 0.866, 0.0239, 0.0817], ["O", 0.7641, 0.6208, 0.0024], ["Ti", 0.9681, 0.5271, 0.6406], ["O", 0.938, 0.8076, 0.9595], ["O", 0.4371, 0.518, 0.317], ["O", 0.9759, 0.1282, 0.2683], ["Ti", 0.2158, 0.398, 0.8152], ["O", 0.6814, 0.8618, 0.8812], ["Ti", 0.7161, 0.7782, 0.271], ["O", 0.124, 0.1159, 0.6985], ["O", 0.4516, 0.8072, 0.7005], ["Ti", 0.754, 0.9297, 0.7634], ["Al", 0.1038, 0.4339, 0.4247], ["O", 0.4099, 0.4159, 0.5309], ["Ti", 0.4181, 0.4163, 0.6859], ["O", 0.9465, 0.2256, 0.756], ["Al", 0.4809, 0.9549, 0.6861], ["Ti", 0.1291, 0.224, 0.3168], ["O", 0.9172, 0.9442, 0.3925], ["O", 0.2357, 0.7432, 0.7164], ["Ti", 0.81, 0.3113, 0.7059], ["O", 0.0745, 0.9118, 0.7858], ["O", 0.2261, 0.493, 0.1505], ["O", 0.8639, 0.0195, 0.8186], ["O", 0.0505, 0.5507, 0.5034], ["Ti", 0.2236, 0.222, 0.0314], ["O", 0.3956, 0.9787, 0.3474], ["Ti", 0.8293, 0.7596, 0.5641], ["O", 0.5159, 0.2115, 0.945], ["Ti", 0.4405, 0.8783, 0.2226], ["O", 0.2775, 0.8936, 0.5734], ["Ti", 0.3638, 0.5426, 0.4525], ["Ti", 0.1031, 0.7183, 0.4399], ["O", 0.5209, 0.976, 0.5425], ["O", 0.9992, 0.5539, 0.0487], ["O", 0.029, 0.6605, 0.7552], ["O", 0.946, 0.1414, 0.539], ["Ti", 0.5696, 0.1752, 0.8057], ["Ti", 0.3264, 0.9497, 0.0206], ["O", 0.5908, 0.897, 0.2949], ["O", 0.0945, 0.6784, 0.2898], ["O", 0.5972, 0.0222, 0.7566], ["O", 0.1287, 0.1949, 0.1507], ["O", 0.6644, 0.7492, 0.6156], ["Ti", 0.8676, 0.5999, 0.114], ["O", 0.2669, 0.2818, 0.2989], ["O", 0.9376, 0.3746, 0.6062], ["O", 0.1505, 0.8695, 0.3698], ["O", 0.2061, 0.5591, 0.9004], ["O", 0.8715, 0.7354, 0.1982], ["O", 0.7178, 0.2782, 0.5763], ["O", 0.7846, 0.9432, 0.5955], ["O", 0.7673, 0.7693, 0.413], ["O", 0.0298, 0.907, 0.182], ["Ti", 0.6588, 0.7365, 0.9724], ["Ti", 0.0443, 0.2325, 0.6141], ["Ti", 0.5046, 0.6123, 0.1799], ["O", 0.6007, 0.4285, 0.9358], ["O", 0.0493, 0.1136, 0.9585], ["O", 0.3422, 0.3007, 0.0938], ["O", 0.4623, 0.4674, 0.1203], ["O", 0.4693, 0.9298, 0.0771], ["O", 0.275, 0.907, 0.1663], ["Al", 0.3242, 0.1645, 0.6727], ["Ti", 0.8795, 0.3436, 0.2427], ["Ti", 0.8455, 0.032, 0.4886], ["Ti", 0.3303, 0.4153, 0.2272], ["O", 0.8901, 0.2714, 0.1049], ["O", 0.7225, 0.8351, 0.1012], ["O", 0.2943, 0.0931, 0.9818], ["O", 0.238, 0.48, 0.3769], ["O", 0.2535, 0.295, 0.7025], ["O", 0.7579, 0.2997, 0.3284], ["O", 0.8435, 0.6085, 0.5964], ["O", 0.3784, 0.3935, 0.8651], ["O", 0.3537, 0.0263, 0.7373], ["O", 0.0261, 0.3658, 0.3091], ["O", 0.2489, 0.6772, 0.4901], ["Ti", 0.1508, 0.5781, 0.0433], ["Al", 0.1748, 0.6094, 0.7588], ["Al", 0.0375, 0.9875, 0.3176], ["Ti", 0.0084, 0.0848, 0.8145], ["O", 0.5539, 0.4971, 0.7035], ["O", 0.3104, 0.1183, 0.5296], ["O", 0.464, 0.2382, 0.7018], ["O", 0.447, 0.6514, 0.5519], ["O", 0.1498, 0.0768, 0.3777], ["O", 0.0991, 0.4675, 0.7302], ["O", 0.79, 0.4506, 0.768], ["Ti", 0.555, 0.6795, 0.6792], ["Al", 0.9768, 0.79, 0.8121], ["O", 0.5278, 0.181, 0.401], ["O", 0.6423, 0.6459, 0.247], ["Al", 0.6579, 0.5036, 0.8217], ["Ti", 0.9676, 0.1381, 0.1054], ["Ti", 0.4734, 0.3626, 0.9844], ["Ti", 0.1475, 0.8048, 0.2073], ["O", 0.1203, 0.2939, 0.486], ["O", 0.9866, 0.7722, 0.527], ["O", 0.4094, 0.7296, 0.2385], ["O", 0.305, 0.5244, 0.7061]]}, "structure_after_r2scan": {"lattice_angstrom": [[11.441, -0.057, 0.134], [-0.057, 11.757, -0.435], [0.134, -0.435, 11.588]], "sites_fractional": [["O", 0.8153, 0.4757, 0.1863], ["Ti", 0.2455, 0.8938, 0.7602], ["O", 0.7155, 0.2508, 0.813], ["Ti", 0.6657, 0.2338, 0.4467], ["Ti", 0.2772, 0.9853, 0.4511], ["O", 0.8633, 0.8123, 0.7398], ["O", 0.3096, 0.8753, 0.8986], ["Ti", 0.5496, 0.0164, 0.4018], ["Al", 0.3429, 0.7495, 0.5928], ["O", 0.1805, 0.6837, 0.0778], ["O", 0.5175, 0.7487, 0.0895], ["O", 0.1568, 0.3645, 0.9458], ["O", 0.7139, 0.0803, 0.4167], ["O", 0.5946, 0.6748, 0.8516], ["Ti", 0.9148, 0.8487, 0.0938], ["O", 0.9011, 0.997, 0.066], ["O", 0.7424, 0.6211, 0.9844], ["Ti", 0.9542, 0.5345, 0.6429], ["O", 0.9544, 0.7797, 0.9602], ["O", 0.4292, 0.5205, 0.3149], ["O", 0.0051, 0.0976, 0.2516], ["Ti", 0.213, 0.3973, 0.8], ["O", 0.6823, 0.8781, 0.8968], ["Ti", 0.717, 0.7679, 0.2725], ["O", 0.0796, 0.0974, 0.6734], ["O", 0.4482, 0.8179, 0.7046], ["Ti", 0.7535, 0.9271, 0.7657], ["Al", 0.0947, 0.4276, 0.4326], ["O", 0.4456, 0.411, 0.5234], ["Ti", 0.446, 0.4202, 0.6817], ["O", 0.9432, 0.246, 0.7569], ["Al", 0.4857, 0.9599, 0.6832], ["Ti", 0.1288, 0.212, 0.3199], ["O", 0.9223, 0.9369, 0.3772], ["O", 0.2441, 0.7344, 0.7151], ["Ti", 0.8042, 0.3321, 0.7097], ["O", 0.0926, 0.9051, 0.7977], ["O", 0.1963, 0.4737, 0.162], ["O", 0.8552, 0.0343, 0.8203], ["O", 0.0473, 0.5532, 0.5087], ["Ti", 0.2049, 0.2393, 0.0254], ["O", 0.3988, 0.9683, 0.3405], ["Ti", 0.8314, 0.7658, 0.564], ["O", 0.5066, 0.2213, 0.934], ["Ti", 0.4499, 0.8725, 0.1975], ["O", 0.283, 0.8882, 0.5761], ["Ti", 0.3691, 0.5289, 0.4648], ["Ti", 0.1119, 0.7142, 0.4427], ["O", 0.5258, 0.9686, 0.5381], ["O", 0.9881, 0.5381, 0.0233], ["O", 0.0319, 0.6552, 0.7455], ["O", 0.9293, 0.1554, 0.5202], ["Ti", 0.5779, 0.1849, 0.7994], ["Ti", 0.3354, 0.9719, 0.0218], ["O", 0.595, 0.8879, 0.2894], ["O", 0.1059, 0.6625, 0.296], ["O", 0.6047, 0.0284, 0.754], ["O", 0.1119, 0.2298, 0.1482], ["O", 0.669, 0.7752, 0.6516], ["Ti", 0.8531, 0.5859, 0.0928], ["O", 0.2673, 0.2707, 0.2915], ["O", 0.9257, 0.3783, 0.6008], ["O", 0.1618, 0.8593, 0.3759], ["O", 0.2112, 0.5612, 0.8847], ["O", 0.8714, 0.7098, 0.194], ["O", 0.6986, 0.2863, 0.5925], ["O", 0.7977, 0.9429, 0.5961], ["O", 0.761, 0.766, 0.4186], ["O", 0.056, 0.8684, 0.1813], ["Ti", 0.6516, 0.7661, 0.9906], ["Ti", 0.0361, 0.2324, 0.6092], ["Ti", 0.4759, 0.6222, 0.1934], ["O", 0.5966, 0.4387, 0.9378], ["O", 0.051, 0.1479, 0.9519], ["O", 0.3404, 0.309, 0.0866], ["O", 0.4303, 0.5013, 0.101], ["O", 0.4805, 0.969, 0.0838], ["O", 0.2846, 0.9008, 0.1496], ["Al", 0.3357, 0.164, 0.672], ["Ti", 0.8629, 0.3507, 0.2494], ["Ti", 0.848, 0.0255, 0.481], ["Ti", 0.3137, 0.4129, 0.2275], ["O", 0.8637, 0.2442, 0.1298], ["O", 0.7414, 0.8329, 0.1118], ["O", 0.2749, 0.1035, 0.9867], ["O", 0.2389, 0.4623, 0.3916], ["O", 0.2258, 0.2616, 0.7148], ["O", 0.7435, 0.3159, 0.345], ["O", 0.8343, 0.6147, 0.5947], ["O", 0.3806, 0.3976, 0.8476], ["O", 0.3583, 0.0346, 0.7403], ["O", 0.0087, 0.3593, 0.3201], ["O", 0.2588, 0.6677, 0.4888], ["Ti", 0.1447, 0.5358, 0.0256], ["Al", 0.1801, 0.6016, 0.7443], ["Al", 0.0572, 0.9648, 0.3102], ["Ti", 0.9931, 0.1079, 0.8085], ["O", 0.5677, 0.5145, 0.7138], ["O", 0.3167, 0.1111, 0.5306], ["O", 0.4699, 0.2456, 0.6946], ["O", 0.458, 0.6477, 0.5598], ["O", 0.1616, 0.0673, 0.375], ["O", 0.0984, 0.4588, 0.7174], ["O", 0.7942, 0.4757, 0.7759], ["Ti", 0.5548, 0.6913, 0.6951], ["Al", 0.9906, 0.7888, 0.8122], ["O", 0.5258, 0.173, 0.4066], ["O", 0.628, 0.6437, 0.2461], ["Al", 0.6677, 0.5378, 0.8549], ["Ti", 0.9698, 0.1333, 0.1025], ["Ti", 0.4635, 0.3739, 0.9755], ["Ti", 0.1888, 0.768, 0.2082], ["O", 0.1196, 0.2889, 0.483], ["O", 0.9864, 0.7756, 0.5264], ["O", 0.3633, 0.7318, 0.2445], ["O", 0.3074, 0.506, 0.6827]]}, "run_times": ["r²SCAN and HSE06 on the channel's crystal in our DFT code (8 atoms): 8 s on 16 vCPUs (Intel Xeon).", "melt and quench of the insulator on the channel with PET-MAD, 10 runs (267 atoms): 1,527 to 2,551 s each on 16 vCPUs (AMD EPYC).", "r²SCAN relaxation of the stack in our DFT code, 10 runs (363 atoms): 159 to 641 s each on 16 vCPUs (AMD EPYC, Intel Xeon).", "melt, quench and vibrations of the glass with PET-MAD, on its energy's gradient, 6 runs (116 atoms): 3,878 to 4,154 s each on 4 vCPUs (AMD EPYC).", "r²SCAN relaxation of the glass in our DFT code, 6 runs (116 atoms): 166 to 371 s each on 16 vCPUs (AMD EPYC).", "levels of the glass in our DFT code, once with HSE06 and twice with dielectric-dependent PBE0, 6 runs (116 atoms): 384 to 989 s each on 16 vCPUs (AMD EPYC, Intel Xeon)."]}